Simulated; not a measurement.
{"formula": "Rb2LiCuCl4", "space_group": "Fddd", "property": "band gap", "method": {"name": "HSE06, without phonons or spin–orbit coupling, but for the values that name the coupling", "program": "dft"}, "notes": ["The remaining notes are on the crystal's structure and ground state.", "r²SCAN binds monovalent Cu in halides too weakly against divalent Cu and the metal, by 0.3 to 0.5 eV for each Cu atom in our tests against measurement. So it makes the real CuCl, CuBr and CuI unstable, and halides with less Cu too stable."], "values": {"band_gap_eV": 4.27, "gap_type": "direct", "valence_top_at": "Γ", "conduction_bottom_at": "Γ", "least_direct_gap_eV": 4.27, "band_gap_with_spin_orbit_eV": 4.25}, "structure": {"origin_choice": 2, "cell": {"a": 5.473, "b": 13.167, "c": 22.973}, "sites": [["Rb", "16g", 0.125, 0.125, 0.4477], ["Li", "8a", 0.125, 0.125, 0.125], ["Cu", "8b", 0.125, 0.125, 0.625], ["Cl", "32h", 0.1197, 0.2697, 0.9301]], "relaxed_in": "r²SCAN+rVV10", "starting_structure": "a calculated one from the Alexandria database"}, "ground_state": {"method": "r²SCAN+rVV10", "program": "dft", "energy_above_hull_meV_per_atom": 26, "band_gap_eV": 2.93, "magnetic_order": "none"}, "notes_on_the_results": {"notes": ["The gap with spin–orbit coupling is HSE06's, less the 0.02 eV that the coupling takes from the gap in r²SCAN on this structure."], "on_the_method": {"known_error": "In our tests on ten ionic halides to which it gave 4 to 6 eV, HSE06 was 1.1 to 2.6 eV narrower than the measured band gap."}}, "run_times": {"this_property": ["HSE06 single point with band energies (16 atoms, 30 k-points, bands at 5 k-points): 31 s on 16 vCPUs (Intel Xeon).", "r²SCAN single point (16 atoms, 20 k-points): 12 s on 4 vCPUs (Intel Xeon).", "r²SCAN single point (16 atoms, 160 k-points): 9 s on 16 vCPUs (Intel Xeon).", "r²SCAN single point with band energies (16 atoms, 20 k-points, bands at 42 k-points): 12 s on 16 vCPUs (Intel Xeon).", "r²SCAN single point with band energies, 2 runs (16 atoms, 20 k-points): 21 s (bands at 15 k-points) and 22 s (bands at 22 k-points) on 4 vCPUs (Intel Xeon).", "r²SCAN+SOC single point with band energies (16 atoms, 20 k-points, with a search for the band edges over many further k-points): 39 s on 16 vCPUs (Intel Xeon).", "Together these used 28 vCPU-minutes.", "Of these, the runs added for a study of the band edges with spin–orbit coupling (methods run: r²SCAN, r²SCAN+SOC) used 20 vCPU-minutes.", "A calculation may also rest on runs that weren't added for it."]}}